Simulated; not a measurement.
{"reaction": "PdMe2(cod) → PdMe(cod) + Me", "what": "Loss of Me from (1,5-cyclooctadiene)dimethylpalladium as a radical, in the gas", "ligands": {"Me": "methyl", "cod": "1,5-cyclooctadiene"}, "about": "Each species is calculated as one uncharged molecule in vacuum, in its lowest form found, whatever its form in a real solid, liquid or vapour. Molecules are chosen to fill series, and some have never been made.", "series": ["Loss of Me from MMe2(cod) as a radical, in the gas"], "method": {"program": "The DFT code, in Gaussian basis sets, with all electrons and scalar relativity (X2C).", "structures": "Shapes, conformers and spins were searched with the learned potential OrbMol-v2. The lowest few of each spin were then relaxed in PBE0-D3(BJ), which also gave the harmonic vibrations. That used x2c-TZVPPall on C and H, and the energies' basis on other atoms.", "energies": "Single points on those structures, each with a search for lower electronic states, in x2c-TZVPPall (quadruple zeta from K on) with added diffuse functions, and with no counterpoise correction. Open shells are unrestricted, and so is a singlet where that lowers it. Each species has the spin that is lowest in ωB97M-V, which is the main method. ωB97M(2) is a double hybrid. Its second-order term can fail badly for a partly filled d shell, above all in the first row.", "CCSD(T)": "On restricted Hartree–Fock orbitals, in x2c-TZVPPall, plus MP2's change on going to x2c-QZVPPall with added diffuse functions. Hf to Hg instead have cc-pwCVTZ-PP and cc-pwCVQZ-PP, with core potentials. The valence is correlated, with any shells just under it, and the rest is frozen. It isn't extrapolated to a complete basis.", "thermal_terms": "An ideal gas at 1 bar, of rigid rotors with PBE0-D3(BJ)'s unscaled harmonic vibrations. The entropy of modes under about 100 cm⁻¹ is damped by Grimme's formula. Only one conformer counts, so entropies and free energies of floppy molecules are rough. All the methods share these terms, and the spin–orbit shift.", "charges_and_bond_orders": "Intrinsic charges and spin populations come from the DFT code's own form of intrinsic atomic orbitals, and bond orders are Wiberg–Mayer indices in similar orbitals.", "spin_orbit_coupling": "Its shift is that of self-consistent two-component PBE0, in a triple-zeta basis with spin–orbit core potentials on heavy atoms. A light degenerate radical has its first-order lowering instead, and a free F, Cl or Br atom has its hydride's shift plus that lowering (an atom's from the DFT code's built-in PBE atom)."}, "check_against_measurements": "This reaction counts as unchecked, as the check had too few cases like it. On 30 measured transition metals' bond enthalpies (nearly all to F, Cl or methyl, and none of them to Zr or Hf), ωB97M-V is off by a mean of 18 kJ/mol (4.8%), and passes the marks that were set beforehand.", "check_of_the_search": "Of 139 random reactions that were searched again, with 2.5 times the effort and other random starts, 0 of 263 species and 2 of 32 saddles came out over 4 kJ/mol lower. The largest fall in a barrier was 41 kJ/mol (13%). The reaction enthalpies moved by a mean of 0.1 kJ/mol (0.04%). That leaves out 1 whose repeat hadn't ended.", "products_less_reactants": {"enthalpy_at_298_K_kJ_per_mol": {"ωB97M-V": 235.1, "PBE0-D3(BJ)": 230.9, "r²SCAN-D4": 228.8, "ωB97M(2)": 251.6, "CCSD(T)": 249.7}, "agreement": "The 5 values agree on its sign. They span 23 kJ/mol, or 10% of ωB97M-V's.", "its_parts_kJ_per_mol": {"ωB97M-V electronic energy": 251.9, "spin–orbit shift": -0.1, "PBE0-D3(BJ) zero-point energy": -22.9, "heating to 298 K": 6.2}, "PBE0-D3(BJ)_entropy_at_298_K_J_per_mol_K": 179, "ωB97M-V_Gibbs_energy_at_1_bar_kJ_per_mol": {"298 K": 182, "500 K": 145, "700 K": 110}, "D3(BJ)_dispersion's_part_of_PBE0's_value_kJ_per_mol": 12.3}, "the_broken_bond_in_PBE0-D3(BJ)": {"ligand": "Me", "distances_Å": {"Pd–C": 2.043}, "bond_order": 0.68, "relaxed_force_constant_N_per_m": 206, "ligand's_intrinsic_charge_e": -0.31, "ligand's_Bader_charge_e": -0.24, "electronic_energy_to_part_the_unrelaxed_fragments_kJ_per_mol": 284, "their_relaxation_afterwards_kJ_per_mol": {"the rest": -3, "the ligand": -32}}, "ceilings_on_the_rate": {"method": "A rough ceiling, as no path was searched: the equilibrium constant, times the rate at which the two products would rejoin if every collision of hard spheres 5 Å across did so, and at most kT/h. A barrier to rejoining, a change of spin or the need to line up makes the real rate lower, perhaps by powers of ten. It's the forward rate alone, in the high-pressure limit, so a small molecule at a reactor's pressure can be far slower, and a surface far faster. The rates aren't checked against measurements, and an error of 10 kJ/mol changes one 8-fold at 300 °C. The methods share their entropies, whose error can be tenfold too, and isn't in the spread.", "200 °C": {"log10_of_the_rate_per_s": {"ωB97M-V": -6.6, "PBE0-D3(BJ)": -6.1, "r²SCAN-D4": -5.9, "ωB97M(2)": -8.4, "CCSD(T)": -8.2}, "spread_across_methods_in_powers_of_ten": 2.5, "in_ωB97M-V": {"set_by": "the products' parting", "ΔH_kJ_per_mol": 236, "log10_of_the_prefactor_of_exp(−ΔH/RT)_per_s": 19.4}}, "300 °C": {"log10_of_the_rate_per_s": {"ωB97M-V": -2.1, "PBE0-D3(BJ)": -1.7, "r²SCAN-D4": -1.5, "ωB97M(2)": -3.6, "CCSD(T)": -3.4}, "spread_across_methods_in_powers_of_ten": 2.1, "in_ωB97M-V": {"set_by": "the products' parting", "ΔH_kJ_per_mol": 235, "log10_of_the_prefactor_of_exp(−ΔH/RT)_per_s": 19.4}}, "400 °C": {"log10_of_the_rate_per_s": {"ωB97M-V": 1.0, "PBE0-D3(BJ)": 1.4, "r²SCAN-D4": 1.5, "ωB97M(2)": -0.2, "CCSD(T)": -0.1}, "spread_across_methods_in_powers_of_ten": 1.8, "in_ωB97M-V": {"set_by": "the products' parting", "ΔH_kJ_per_mol": 235, "log10_of_the_prefactor_of_exp(−ΔH/RT)_per_s": 19.3}}}, "species": [{"species": "PdMe2(cod)", "name": "(1,5-cyclooctadiene)dimethylpalladium", "formula": "C10H18Pd", "spin": "singlet", "spins_tried": ["singlet", "triplet"], "starts_relaxed": {"by the learned potential": 46, "by DFT, until clearly higher": 4}, "in_PBE0-D3(BJ)": {"bonds_to_the_centre": [{"ligand": "Me", "count": 2, "distances_Å": {"Pd–C": 2.043}, "bond_order": 0.68, "relaxed_force_constant_N_per_m": 206, "ligand's_intrinsic_charge_e": -0.31}, {"ligand": "cod", "count": 1, "binds": "by 4 of its 4 possible donor atoms", "distances_Å": {"Pd–C": [2.259, 2.259, 2.299, 2.299]}, "sum_of_those_bonds'_orders": 0.92, "ligand's_intrinsic_charge_e": -0.01}], "angles_degrees": {"C–Pd–C": [85], "C–Pd–cod": [138]}, "centre's_charge_e": {"intrinsic": 0.63, "Bader": 0.37}, "dipole_moment_D": 4.11, "highest_filled_level_eV": -5.93, "orbital_gap_eV": 5.19, "zero_point_energy_kJ_per_mol": 669.9, "entropy_at_298_K_J_per_mol_K": 463, "strongest_harmonic_infrared_bands_[cm⁻¹,km/mol]": [[760, 28], [3024, 177], [3076, 69], [3109, 78], [3134, 47]], "atoms_Å": "Pd 0.000 0.000 0.000; C 1.047 -0.932 -1.486; H 2.121 -0.844 -1.299; H 0.783 -1.986 -1.572; H 0.812 -0.441 -2.434; C -1.584 -1.085 -0.699; H -1.606 -1.119 -1.788; H -2.521 -0.654 -0.334; H -1.497 -2.108 -0.325; C 0.706 2.904 0.353; C -0.471 2.802 1.333; C -1.221 1.498 1.246; C -0.981 0.387 1.998; C 0.119 0.192 3.000; C 1.449 0.868 2.643; C 1.820 0.750 1.187; C 1.524 1.654 0.211; H 0.317 3.151 -0.637; H 1.352 3.744 0.639; H -0.133 2.964 2.355; H -1.166 3.615 1.116; H -2.138 1.512 0.666; H -1.738 -0.391 1.989; H -0.213 0.528 3.990; H 0.286 -0.884 3.091; H 1.435 1.918 2.935; H 2.237 0.405 3.239; H 2.534 -0.028 0.938; H 2.047 1.551 -0.734"}}, {"species": "PdMe(cod)", "name": "(1,5-cyclooctadiene)(methyl)palladium", "formula": "C9H15Pd", "spin": "doublet", "⟨S²⟩_in_ωB97M-V": 0.753, "starts_relaxed": {"by the learned potential": 40, "by DFT, until clearly higher": 1}, "in_PBE0-D3(BJ)": {"bonds_to_the_centre": [{"ligand": "Me", "count": 1, "distances_Å": {"Pd–C": 2.064}, "bond_order": 0.75, "relaxed_force_constant_N_per_m": 183, "ligand's_intrinsic_charge_e": -0.39}, {"ligand": "cod", "count": 1, "binds": "by 4 of its 4 possible donor atoms", "distances_Å": {"Pd–C": [2.238, 2.273, 2.293, 2.391]}, "sum_of_those_bonds'_orders": 1.02, "ligand's_intrinsic_charge_e": -0.05}], "angles_degrees": {"C–Pd–cod": [141]}, "centre's_charge_e": {"intrinsic": 0.45, "Bader": 0.25}, "centre's_intrinsic_spin_population": 0.66, "dipole_moment_D": 3.63, "highest_filled_level_eV": -4.58, "orbital_gap_eV": 2.88, "zero_point_energy_kJ_per_mol": 568.8, "entropy_at_298_K_J_per_mol_K": 447, "strongest_harmonic_infrared_bands_[cm⁻¹,km/mol]": [[1134, 24], [3011, 52], [3022, 64], [3074, 70], [3107, 55]], "atoms_Å": "Pd 0.000 0.000 0.000; C 1.765 -1.057 -0.173; H 1.848 -1.875 0.547; H 1.826 -1.473 -1.184; H 2.607 -0.373 -0.030; C -3.092 -0.150 -0.364; C -2.534 -1.582 -0.333; C -1.331 -1.787 0.542; C -1.090 -1.209 1.751; C -2.003 -0.251 2.463; C -1.739 1.227 2.132; C -1.478 1.535 0.685; C -2.036 0.926 -0.404; H -3.754 0.019 0.485; H -3.720 -0.053 -1.252; H -3.331 -2.276 -0.037; H -2.251 -1.870 -1.347; H -0.668 -2.590 0.237; H -0.220 -1.553 2.300; H -1.876 -0.382 3.540; H -3.041 -0.507 2.253; H -2.577 1.834 2.498; H -0.864 1.558 2.697; H -0.921 2.451 0.507; H -1.862 1.390 -1.370"}}, {"species": "Me", "name": "methyl radical", "formula": "CH3", "smiles": "[CH3]", "spin": "doublet", "⟨S²⟩_in_ωB97M-V": 0.753}], "run_times": ["search over shapes, conformers and spins, with the learned potential OrbMol-v2, 3 runs (4 to 29 atoms): 14 to 225 s each on 4 vCPUs (AMD EPYC, Intel Xeon).", "PBE0-D3(BJ) relaxations and vibrations, in the DFT code, 2 runs (25 to 29 atoms): 318 to 491 s each on 16 vCPUs (AMD EPYC).", "single points in four functionals, with PBE0's charges and bond orders, in the DFT code, 2 runs (25 to 29 atoms): 211 to 237 s each on 16 vCPUs (AMD EPYC).", "PBE0-D3(BJ) relaxations and vibrations, in the DFT code (4 atoms): 14 s on 4 vCPUs (Intel Xeon).", "single points in four functionals, with PBE0's charges and bond orders, in the DFT code (4 atoms): 15 s on 4 vCPUs (AMD EPYC).", "PBE0 single points without and with spin–orbit coupling, in the DFT code, 2 runs (25 to 29 atoms): 36 to 303 s each on 8 vCPUs (AMD EPYC).", "CCSD(T) in a triple-zeta basis, and MP2 in a quadruple-zeta one, in the DFT code, 2 runs (25 to 29 atoms): 55 to 123 s each on one H200.", "PBE0 single points without and with spin–orbit coupling, in the DFT code (4 atoms): 3 s on 4 vCPUs (AMD EPYC).", "CCSD(T) in a triple-zeta basis, and MP2 in a quadruple-zeta one, in the DFT code (4 atoms): 4 s on 4 vCPUs (AMD EPYC).", "PBE0-D3(BJ) single points of the two unrelaxed fragments, in the DFT code (25 atoms): 24 s on 8 vCPUs (AMD EPYC)."]}